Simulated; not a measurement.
{"material": "amorphous Sb₂₉Ge₂₃S₂₄Se₂₄", "nominal_atomic_percent": {"Ge": 23.0, "S": 24.0, "Sb": 29.0, "Se": 24.0}, "how_its_cells_were_made": "A learned potential (a NEP) cooled 6 melts of about 100 atoms (starting temperature 1200 K) at 0.7 K/ps, under 0.3 GPa, and another, PET-MAD, annealed them. VASP, in r²SCAN+rVV10 without spin, then relaxed each glass's atoms and volume at 0 K. The melts were cooled under a load, which was chosen to bring six trial glasses near their measured densities. So fast a quench leaves more disorder than a real glass has, and the composition may really crystallise or unmix.", "cell": "Number 3 of 6. One cell's values scatter about the glass's.", "atoms_in_the_cell": {"Ge": 22, "S": 23, "Sb": 28, "Se": 23}, "structure": {"method": "A learned potential's quench, last relaxed in r²SCAN+rVV10 by our DFT code.", "cubic_cell_side_angstrom": 14.039, "positions_angstrom": {"Ge": [[4.71, 11.48, 8.99], [8.06, 2.48, 12.77], [0.84, 10.83, 1.28], [13.0, 9.99, 12.49], [10.14, 5.2, 8.82], [4.04, 11.54, 3.23], [3.19, 7.08, 7.87], [9.91, 10.3, 10.98], [5.4, 8.47, 4.06], [6.65, 4.24, 10.0], [5.54, 1.81, 6.8], [2.92, 3.91, 8.17], [2.76, 0.24, 5.04], [10.6, 12.26, 7.98], [10.02, 1.85, 1.63], [1.46, 2.52, 0.5], [6.37, 11.1, 12.08], [4.8, 10.05, 6.78], [6.64, 13.51, 11.91], [7.99, 7.77, 11.2], [11.58, 1.87, 7.8], [0.74, 3.42, 12.25]], "S": [[10.38, 8.16, 10.74], [13.15, 12.01, 2.0], [9.42, 12.3, 6.07], [5.97, 2.84, 13.47], [12.64, 5.55, 5.94], [8.1, 2.63, 10.51], [11.25, 6.03, 2.51], [11.84, 0.95, 0.75], [5.21, 7.95, 7.63], [1.68, 8.72, 8.0], [4.6, 13.57, 4.03], [13.33, 1.65, 11.94], [5.41, 3.77, 8.01], [7.59, 5.51, 2.9], [0.89, 10.99, 13.08], [5.78, 9.93, 10.25], [1.28, 8.76, 2.01], [7.99, 5.95, 9.19], [9.91, 10.42, 2.91], [11.86, 9.14, 0.14], [1.18, 12.7, 5.02], [2.7, 5.55, 6.38], [2.35, 12.36, 1.9]], "Sb": [[5.35, 0.01, 9.65], [0.27, 13.35, 7.26], [10.42, 5.85, 4.83], [11.88, 7.02, 7.77], [4.98, 14.02, 13.96], [10.98, 11.35, 0.88], [4.92, 4.64, 12.05], [3.15, 5.63, 3.07], [13.47, 4.98, 10.2], [8.36, 7.33, 1.38], [5.79, 8.58, 1.45], [12.9, 10.91, 7.93], [2.39, 0.49, 12.95], [3.04, 9.6, 4.8], [4.36, 11.2, 13.75], [3.04, 2.49, 11.01], [3.52, 2.91, 2.26], [13.53, 5.08, 2.5], [13.52, 2.01, 2.27], [5.74, 5.88, 4.51], [10.16, 8.56, 5.98], [1.57, 7.56, 13.89], [6.3, 11.31, 1.8], [12.64, 9.86, 5.29], [0.5, 0.88, 10.02], [11.15, 12.12, 4.3], [2.17, 9.18, 10.4], [8.45, 1.09, 4.62]], "Se": [[3.34, 0.73, 7.3], [12.53, 0.75, 5.92], [13.62, 5.88, 0.01], [2.42, 11.72, 9.89], [9.8, 3.35, 7.27], [8.77, 0.19, 12.74], [10.41, 2.64, 3.84], [2.08, 2.41, 4.39], [8.77, 11.26, 9.17], [7.8, 6.2, 13.1], [8.3, 0.28, 2.14], [6.75, 10.05, 5.34], [13.67, 8.48, 10.82], [2.99, 5.85, 9.89], [8.41, 10.1, 12.89], [7.11, 0.34, 7.78], [9.48, 3.68, 0.21], [6.23, 2.54, 4.65], [3.59, 6.1, 0.52], [10.72, 0.26, 9.29], [11.06, 4.43, 10.88], [11.74, 11.74, 11.49], [13.74, 2.93, 8.45]]}}, "density": {"method": "The volume that VASP's r²SCAN+rVV10 gave after the learned potential's quench.", "known_error": "It was about 4% under the measured density in 32 chalcogenide glasses and films.", "g_per_cm3": 4.54}, "thermal_conductivity": {"method": "Calculated by the harmonic theory of Allen and Feldman, in r²SCAN+rVV10 without spin, by our plane-wave PAW DFT code. That relaxed the cell's atoms again at its volume, to 0.003 eV/Å, and found its force constants by perturbation theory, at 300 eV and Γ. They were interpolated to 4×4×4 wavevectors, with the long-ranged forces of the Born charges. A mode's diffusivity sums its couplings to the others by the heat flux, and we gave that sum's delta function a Gaussian's standard deviation of 0.46 meV, which is four spacings of the lower half of the modes. The modes have Bose–Einstein statistics, and the structure is frozen at every temperature. Anharmonicity, the long free paths of sound waves, any electrons' heat and a film's interfaces are left out.", "known_error": "It usually reads low, and it failed its check on changes. For about 35 chalcogenide glasses and films at room temperature, it gave a median of about 0.75 of the measured value, and 0.6 to 1.15 for eight in ten. Most bulk selenides read about 0.7, as did Ge₂Sb₂Te₅, the best-measured film, while one laboratory's films and two Te-rich glasses mostly read high. It followed the changes among bulk Ge–Ga–Se glasses, but among like tellurides it did worse than assuming none. Other temperatures are unchecked, and many such glasses soften or crystallise below 600 K.", "at_300_k_w_per_m_k": 0.161, "along_x_y_and_z_at_300_k_w_per_m_k": [0.147, 0.151, 0.185], "by_temperature_w_per_m_k": {"100 K": 0.144, "150 K": 0.153, "200 K": 0.157, "250 K": 0.159, "300 K": 0.161, "400 K": 0.162, "500 K": 0.163, "600 K": 0.163}}, "dielectric_response": {"method": "Perturbation theory in r²SCAN+rVV10 by our DFT code, on one shifted k-point, with the ions' part from the harmonic modes at Γ. One soft mode can dominate that part in a cell.", "known_error": "These weren't checked against measurements, and defect levels in a quenched cell's gap can inflate them. In 99 chalcogenide cells the electronic constant was a median 6% above that of a method in VASP, and the static one 9%. In this cell, the program warned that the k-points may be too few for this response.", "electronic_dielectric_constant": 11.3, "static_dielectric_constant": 17.8, "mean_born_charges_e": {"Ge": 2.24, "S": -1.96, "Sb": 1.19, "Se": -1.63}}, "run_times": ["r²SCAN+rVV10 relaxation, perturbation theory with a field and Allen–Feldman sums in our DFT code (96 atoms): 858 s on 16 vCPUs (Intel Xeon)."]}